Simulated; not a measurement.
{"formula": "YRuIn", "space_group": "P-62m", "property": "plasma frequency and Fermi velocity", "method": {"name": "r²SCAN", "program": "The DFT code and BoltzTraP2 26.3.1", "known_error": "In our tests on 28 metals, its plasma frequencies missed the measured ones by 13% in the median and were mostly too high, most of all in the magnets Fe and FeSn, at 1.7 and 2.6 times the measured."}, "notes": ["BoltzTraP2 interpolated the bands from 108 irreducible k-points. The sums over the Fermi surface are at 300 K, without spin–orbit coupling. The plasma frequency is Drude's, unscreened. All electrons are taken to have one mean free path λ, which isn't calculated. Correlations that make electrons heavier are left out."], "values": {"plasma_frequency_eV": 2.88, "rms_fermi_velocity_1e5_m_per_s": 2.77, "resistivity_times_mean_free_path_1e-16_ohm_m2": 18.3, "lowest_plasma_frequency_eV": 2.62, "highest_plasma_frequency_eV": 3.01, "resistivity_times_mean_free_path_along_best_axis_1e-16_ohm_m2": 18.1, "resistivity_times_mean_free_path_along_worst_axis_1e-16_ohm_m2": 18.7}, "structure": {"cell": {"a": 7.403, "c": 4.001}, "sites": [["Y", "3f", 0.408, 0, 0], ["Ru", "1a", 0, 0, 0], ["Ru", "2d", "1/3", "2/3", 0.5], ["In", "3g", 0.7445, 0, 0.5]], "relaxed_in": "r²SCAN", "starting_structure": "a calculated one from the Alexandria database"}, "ground_state": {"method": "r²SCAN", "program": "dft", "energy_above_hull_meV_per_atom": 67, "magnetic_order": "none"}, "notes_on_the_results": {"notes": ["The plasma frequency is 3.01 eV in the ab plane and 2.62 along c, with a root mean square of 2.88. On their own k-mesh, these sums have 0.88 states per eV and atom at the Fermi level.", "The resistivity times λ is 18.1 × 10⁻¹⁶ Ω m² in the ab plane and 18.7 along c, with a harmonic mean of 18.3."]}, "run_times": {"this_property": ["r²SCAN single point with band energies, 2 runs (9 atoms, 270 k-points): 22 s (bands at 56 k-points) and 29 s (bands at 108 k-points) on 4 vCPUs (AMD EPYC).", "r²SCAN single point with band energies (9 atoms, 270 k-points, bands at 320 k-points): 32 s on 16 vCPUs (AMD EPYC).", "BoltzTraP2, band interpolation and Boltzmann transport, 2 runs (9 atoms, 8 bands): 3 s (56 irreducible k-points) and 4 s (108 irreducible k-points) on 4 vCPUs (AMD EPYC).", "Together these used 12 vCPU-minutes."]}}